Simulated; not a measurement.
{"formula": "RbSnSeS2", "space_group": "P-1", "property": "refractive index and optical absorption", "method": {"name": "r²SCAN+rVV10 by independent particles, moved to HSE06's gap, without excitons, local fields, phonons or spin–orbit coupling", "program": "dft", "known_error": "In our tests on 54 crystals with direct gaps over 1.2 eV, it missed the refractive index measured below the gap by 3% on average, while Abbe numbers were about a quarter too high, and absorption near the edge was often only half the measured."}, "notes": ["Local fields, which are strong in a molecule or a molecular ion, would lower the index most along its bonds, and can halve the birefringence.", "The onsets share the error of HSE06's gap. In our tests on 150 semiconductors to which it gave 1 to 4 eV, HSE06 missed the measured gap by 0.3 eV on average, and was up to about 1 eV too narrow in ionic ones.", "Coordinates of k are in the reciprocal axes of the conventional cell.", "The remaining notes are on the crystal's structure and ground state.", "The gap in r²SCAN+rVV10 is typically 20 to 30% too narrow, by our tests."], "caution": "The crystal's structure or ground state is in some doubt; see the notes after the results.", "values": {"refractive_index_at_long_wavelengths": 2.33, "electronic_permittivity": 5.41, "refractive_index_at_589_nm": 2.51, "refractive_index_at_589_nm_by_polarisation": {"at 4° from b": 2.33, "at 22° from a": 2.55, "at 46° from c": 2.65}, "birefringence_at_long_wavelengths": 0.251, "birefringence_at_589_nm": 0.323, "abbe_number": null, "onset_of_direct_absorption_at_1_per_μm_eV": 2.54, "onset_above_band_gap_eV": 0.48, "onset_of_direct_absorption_at_10_per_μm_eV": 3.17, "direct_absorption_at_589_nm_per_μm": 0, "efficiency_of_an_ideal_solar_cell_0.5_μm_thick_by_direct_absorption_percent": 9.4}, "structure": {"cell": {"a": 6.836, "b": 6.65, "c": 7.762, "alpha": 95.1, "beta": 116, "gamma": 107.86}, "sites": [["Rb", "2i", 0.248, 0.1894, 0.3796], ["Sn", "2i", 0.2182, 0.5191, 0.9234], ["Se", "2i", 0.3309, 0.1889, 0.9396], ["S", "2i", 0.1652, 0.6188, 0.6071], ["S", "2i", 0.2261, 0.6862, 0.2196]], "relaxed_in": "r²SCAN+rVV10", "starting_structure": "a calculated one from the Open Quantum Materials Database"}, "ground_state": {"method": "r²SCAN+rVV10", "program": "dft", "energy_above_hull_meV_per_atom": 15, "magnetic_order": "none"}, "notes_on_the_results": {"notes": ["Every transition is moved up by 0.65 eV, which makes the least direct gap 2.43 eV, as in HSE06. The band gap in HSE06 is 2.07 eV, and without phonons nothing is absorbed between the two.", "The transition across r²SCAN+rVV10's least direct gap, at a point near k = (0.12, −0.41, 0.01), is weak: its Kane energy 2|p|²/m is 0.04 eV, as a mean over polarisations. The first transition at that point whose mean Kane energy is 1 eV or more lies 1.65 eV higher.", "Some polarisation reaches 1 per μm at 2.48 eV, and at 2.76 eV all of them do, a spread of 0.28 eV. The first polarisation lies at 17° from a and the last at 48° from a, 65° apart.", "Up to 9 eV, the mean ε₂, smoothed by 0.1 eV, has peaks of 5.3 at 4.7 eV, 7.4 at 6.2 eV and 5.3 at 8.5 eV.", "The mean index rises by 0.2317 from 656 to 486 nm, for an Abbe number of 6.5, which doesn't count, since the crystal absorbs at or near those wavelengths.", "Sunlight (AM1.5G) offers 13.2 mA/cm² above the band gap of 2.07 eV, of which a film 500 nm thick on a mirror, with no reflection at its front, absorbs 5.8 by direct transitions. With only the radiative loss of a perfect absorber with that gap, a film's efficiency would be 9.4%. With so indirect a gap a real film also absorbs with a phonon's help, as silicon does, and could be far more efficient.", "The remaining notes are on the crystal's structure and ground state.", "Another structure of this formula, one from OQMD in space group P-1 too but with its atoms arranged differently, lies 10 meV per atom below the crystal."]}, "run_times": {"this_property": ["HSE06 single point with band energies (10 atoms, 60 k-points, bands at 8 k-points): 31 s on 32 vCPUs (Intel Xeon).", "r²SCAN+rVV10 single point with independent-particle optics (10 atoms, 64 k-points, 103 bands, k·p interpolation between the k-points): 2.3 min on 4 vCPUs (Intel Xeon).", "r²SCAN+rVV10 single point with independent-particle optics (10 atoms, 64 k-points, 1 k-point for the optics, 20 empty bands): 85 s on 4 vCPUs (Intel Xeon).", "Together these used 31 vCPU-minutes."]}}